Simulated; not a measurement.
{"formula": "MgPdF6", "space_group": "R-3", "property": "lattice thermal conductivity", "of": {"temperature_K": 600}, "method": {"name": "the phonons' Boltzmann equation with three-phonon, four-phonon and isotope scattering, and wave-like tunnelling between branches, on forces from r²SCAN", "program": "The DFT code, phono3py 4.13 and FourPhonon 1.3, with our own scripts for the force constants", "known_error": "In our test of r²SCAN near 300 K on 7 crystals with such strongly damped phonons, it was typically a factor of 1.4 from the measured value, and mostly too low."}, "notes": ["The conductivity is a mean over directions, for the perfect lattice as it is at 0 K, whether or not that survives to this temperature.", "The force constants were fitted to the forces in 170 randomly displaced supercells, with Born charges found by perturbation theory with r²SCAN.", "The strongest bonds set the cubic forces' share, which says little of a loosely held atom.", "The carriers' medians are weighted by the heat that each mode carries, and that of the free path needn't be the product of the other two. These medians follow whichever modes still carry the heat, so more scattering can raise them.", "Branches are counted from the lowest at each wavevector.", "The phonons' mesh has 1,089 wavevectors, and a listed mode's share of the heat is that of all its equivalent wavevectors together. The modes nearest Γ also stand for the longer waves that the mesh misses, so their shares, and those of the lowest frequencies, depend on the mesh. The four-phonon rates are sampled at random, so the lifetime and share of a mode that is scattered mostly that way can be far off.", "Tunnelling between branches is in the conductivity, and is left out of the shares of the heat and of the medians.", "The grains' walls are taken to scatter every phonon. The values by axis within one grain have the bulk crystal's tunnelling.", "Wavevectors q are in the reciprocal axes of the conventional cell.", "The remaining notes are on the crystal's structure and ground state.", "In our tests on compounds of Rh, Ir, Pd, Pt or Au with oxygen or a halogen, the gap in r²SCAN was typically 30 to 50% narrower than HSE06's, which may itself be too wide."], "caution": "Some of these results are doubtful; see the notes after them.", "values": {"conductivity_W_per_m_K": 4.8, "conductivity_by_axis_W_per_m_K": {"a": 4.2, "b": 4.2, "c": 6.0}, "isotopically_pure_conductivity_W_per_m_K": 4.8, "conductivity_in_100_nm_grains_W_per_m_K": 4.0, "conductivity_by_axis_within_one_100_nm_grain_W_per_m_K": {"a": 3.6, "b": 3.6, "c": 4.9}, "frequency_below_which_heat_is_carried_in_100_nm_grains_cm-1": {"50%": 73, "90%": 221}, "percent_of_heat_by_the_lowest_three_branches_in_100_nm_grains": 84, "lattice_thermal_diffusivity_mm2_per_s": 1.5, "isochoric_heat_capacity_MJ_per_m3_K": 3.24, "heat_carriers": {"median_free_path_nm": 17, "median_speed_km_per_s": 3.1, "median_lifetime_ps": 5.1, "percent_of_heat_capacity_that_carries_half_the_heat": 1.7}, "frequency_below_which_heat_is_carried_cm-1": {"50%": 67, "90%": 173}, "percent_of_heat_by_frequency_cm-1": {"0 to 50": 30, "50 to 100": 51, "100 to 150": 8, "150 to 200": 2, "200 to 250": 2, "250 to 300": 3, "over 300": 4}, "percent_of_heat_by_branch": {"1": 38, "2": 31, "3": 18, "4": 0, "5": 1, "6": 3, "7 to 24": 9}, "modes_that_carry_the_most_heat": [{"branch": 2, "at": "q = (1/11, 0, 0)", "equivalent_wavevectors": 6, "frequency_cm-1": 21, "speed_km_per_s": 4.2, "lifetime_ps": 20, "percent_of_heat": 3.1}, {"branch": 1, "at": "q = (1/11, 0, 0)", "equivalent_wavevectors": 6, "frequency_cm-1": 20, "speed_km_per_s": 3.7, "lifetime_ps": 24, "percent_of_heat": 2.9}, {"branch": 3, "at": "q = (1/11, 0, 0)", "equivalent_wavevectors": 6, "frequency_cm-1": 32, "speed_km_per_s": 5.3, "lifetime_ps": 8.3, "percent_of_heat": 2.0}, {"branch": 2, "at": "q = (0, 1/11, 1/3)", "equivalent_wavevectors": 6, "frequency_cm-1": 27, "speed_km_per_s": 3.3, "lifetime_ps": 18, "percent_of_heat": 1.8}, {"branch": 3, "at": "q = (1/11, 0, 1/3)", "equivalent_wavevectors": 6, "frequency_cm-1": 51, "speed_km_per_s": 4.7, "lifetime_ps": 7.9, "percent_of_heat": 1.6}, {"branch": 1, "at": "q = (1/11, 0, 1/3)", "equivalent_wavevectors": 6, "frequency_cm-1": 23, "speed_km_per_s": 2.2, "lifetime_ps": 36, "percent_of_heat": 1.5}, {"branch": 3, "at": "q = (0, 0, 1/3)", "equivalent_wavevectors": 2, "frequency_cm-1": 39, "speed_km_per_s": 4.7, "lifetime_ps": 17, "percent_of_heat": 1.5}, {"branch": 3, "at": "q = (0, 1/11, 1/3)", "equivalent_wavevectors": 6, "frequency_cm-1": 59, "speed_km_per_s": 5.2, "lifetime_ps": 5.1, "percent_of_heat": 1.2}], "heat_capacity_weighted_anharmonic_linewidth_percent_of_frequency": 4.3, "cubic_forces_at_classical_thermal_displacements_percent_of_harmonic": 23, "four_phonon_percent_of_heat_carrying_phonons_scattering": 16, "tunnelling_percent_of_conductivity": 10}, "structure": {"cell": {"a": 4.953, "c": 13.546}, "sites": [["Mg", "3a", 0, 0, 0], ["Pd", "3b", 0, 0, 0.5], ["F", "18f", 0.009, 0.3634, 0.2488]], "relaxed_in": "r²SCAN", "starting_structure": "a measured one from the Crystallography Open Database"}, "ground_state": {"method": "r²SCAN", "program": "dft", "energy_above_hull_meV_per_atom": 0, "magnetic_order": "none"}, "notes_on_the_results": {"notes": ["The conductivity would be 19% higher without four-phonon scattering, and unchanged in the relaxation-time approximation.", "Our own correction for the longest sound waves, which phono3py's mesh samples poorly, gives 8% of the conductivity.", "Tunnelling isn't calculated again for the mean values without four-phonon scattering, with one isotope of each element and in grains, but is held at 0.47 W/(m K).", "By the fitted force constants, the lowest optical mode at Γ is 145 cm⁻¹, with 100% of its kinetic energy on F; and the lowest mode of the waves that double the cell, at q = (0, 1/2, 1), is 79 cm⁻¹, with 49% of its kinetic energy on Pd and 41% on F.", "At 600 K its phonons are strongly damped. Heat then also shifts their frequencies, which is left out, and can change the value by a third or more.", "A separate calculation of its harmonic spectrum, by frozen waves, found no imaginary mode at its own wavevectors."]}, "run_times": {"this_property": ["Drawing of randomly displaced supercells: 2 s on 4 vCPUs (AMD EPYC).", "r²SCAN single point, 174 runs: from 7 s (24 atoms, 9 k-points) to 24 s (40 atoms, 12 k-points) on 4 vCPUs (AMD EPYC), summing to 42 min.", "r²SCAN DFPT permittivity and Born charges with their ground state (8 atoms, 196 k-points, further k-points of its own for the field's response): 8 s on 16 vCPUs (AMD EPYC).", "phono3py and FourPhonon, phonon Boltzmann transport with three-phonon scattering and randomly sampled four-phonon processes, after a fit of force constants to given forces (8 atoms, 1,089 three-phonon q-points): 2.6 min on 16 vCPUs (Intel Xeon).", "Together these used 3.5 vCPU-hours."]}}